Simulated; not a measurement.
{"formula": "Sr2GeSe4", "space_group": "Ama2", "property": "pair of antisites", "of": {"defect": "Ge and Sr on each other's sites", "charge": 0}, "method": {"name": "r²SCAN+rVV10 supercell, relaxed in a fixed cell", "program": "dft", "known_error": "It wasn't checked against measurement; in our tests larger cells changed it by up to 0.52 eV, and may change it by more where the two atoms aren't neighbours or leave their sites."}, "notes": ["Two nearby atoms of unlike elements, from among Ge and Sr, were exchanged in a supercell of 84 atoms that repeats every 10.5 Å, and all atoms were relaxed in the fixed cell.", "Only the neutral defect was calculated, though in a crystal with a gap a charged one may cost less.", "An element's sites are numbered in the order in which the structure lists them.", "The remaining notes are on the crystal's structure and ground state.", "The gap in r²SCAN+rVV10 is typically 20 to 30% too narrow, by our tests."], "structure": {"cell": {"a": 10.277, "b": 10.537, "c": 7.426}, "sites": [["Sr", "4a", 0, 0, 0], ["Sr", "4b", 0.25, 0.1921, 0.4456], ["Ge", "4b", 0.25, 0.2749, 0.9635], ["Se", "4b", 0.25, 0.0763, 0.8119], ["Se", "4b", 0.25, 0.4312, 0.7342], ["Se", "8c", 0.0605, 0.2828, 0.1435]], "relaxed_in": "r²SCAN+rVV10", "starting_structure": "a measured one from the Crystallography Open Database"}, "values": {"energy_to_exchange_two_nearby_atoms_eV": 2.72}, "ground_state": {"method": "r²SCAN+rVV10", "program": "dft", "energy_above_hull_meV_per_atom": 0, "magnetic_order": "none"}, "notes_on_the_results": {"notes": ["The cheapest pair is Ge–Sr2 (3.68 Å), whose exchange takes 2.72 eV.", "The mean distance to the atoms that were nearest to each site goes from 2.37 to 2.96 Å with Sr on Ge's site (4 Se) and from 3.14 to 2.74 Å with Ge on Sr2's site (5 Se, which end at 2.34 to 4.10 Å). Those atoms are each site's nearest before the swap, and needn't be so afterwards. The distances that shorten by 0.4 Å or more, to under 3.6 Å, are 2 Ge–Se from 3.12 to 2.34 Å, 1 Ge–Se from 2.98 to 2.44 Å, 1 Ge–Se from 3.17 to 2.47 Å, 1 Se–Sr from 4.10 to 3.42 Å and 4 Se–Se from 3.98 to 3.47 Å. In all, 1 Sr and 3 Se move by 0.7 to 1.1 Å.", "The crystal's gap in r²SCAN+rVV10 is 2.12 eV, and the swap leaves no level deep in it, and no free electrons or holes. Its filled levels lie up to about 0.3 eV above the valence band.", "One Sr lies 11.0 Å away, about as far as the supercell reaches, yet its bond to one Se, which is 7.5 Å from the defect, goes from 3.52 to 3.41 Å. So the distortion may be that of the defect and its copies together, and a lone one's may differ. A learned potential (PET-OMat) gave DFT its first guess, and found no other low minimum by pushing the atoms around this pair, leaving aside any in which it goes back. Further pairs were relaxed only with that potential, which puts Ge–Sr2 (3.94 Å) and Ge–Sr1 (3.88 Å) higher, though it can misrank them."]}, "run_times": {"this_property": ["The learned potential PET-OMat, relaxations of a supercell with an antisite pair (84 atoms, 3 defect positions): 72 s on 16 vCPUs (AMD EPYC).", "r²SCAN+rVV10 relaxation in a fixed cell (84 atoms, 3 k-points, 6 steps): 4.5 min on 4 vCPUs (Intel Xeon Platinum 8375C).", "r²SCAN+rVV10 relaxation in a fixed cell (84 atoms, 3 k-points, 6 steps): 1.7 min on 16 vCPUs (Intel Xeon).", "r²SCAN+rVV10 single point, 3 runs (84 atoms): from 51 s (3 k-points, spin-polarised) to 83 s (12 k-points) on 16 vCPUs, summing to 3.5 min.", "r²SCAN+rVV10 single point, 2 runs (14 atoms): 13 s (18 k-points) and 65 s (72 k-points) on 4 vCPUs.", "Together these used 2.1 vCPU-hours.", "Its runs, timed or not, include those on the perfect crystal."]}}